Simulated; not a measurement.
{"material": "amorphous Ge₆₁Ti₃₉ oxide", "nominal_atomic_percent": {"Ge": 20.33, "O": 66.67, "Ti": 13.0}, "how_its_cells_were_made": "The learned potential PET-MAD-S 1.6 cooled 6 melts of about 100 atoms (starting temperature 3200 to 3700 K) at 69 to 82 K/ps, with its pressure corrected to DFT's, to 45% of their starting temperature, and then to 300 K in a few ps. VASP, in r²SCAN+rVV10 without spin, then relaxed each glass's atoms and volume at 0 K. Springs kept the hot anions from pairing. So fast a quench leaves more disorder than a real glass has, and the composition may really crystallise or unmix.", "cell": "Number 3 of 6. One cell's values scatter about the glass's.", "atoms_in_the_cell": {"Ge": 21, "O": 68, "Ti": 13}, "structure": {"method": "A learned potential's quench, last relaxed in r²SCAN+rVV10 by our DFT code.", "cubic_cell_side_angstrom": 11.407, "positions_angstrom": {"Ge": [[1.87, 2.59, 3.51], [4.23, 6.93, 2.26], [8.69, 7.48, 0.5], [4.92, 8.95, 3.9], [7.5, 11.31, 6.75], [1.67, 10.29, 0.18], [5.64, 7.07, 10.94], [0.15, 1.25, 1.31], [9.62, 6.38, 5.72], [7.68, 7.38, 3.55], [10.28, 1.63, 8.65], [2.07, 0.05, 5.06], [4.37, 3.87, 2.89], [8.87, 4.16, 7.43], [6.87, 2.86, 1.34], [7.27, 8.15, 6.62], [1.9, 2.75, 8.82], [8.97, 5.02, 2.38], [4.63, 9.92, 9.95], [10.65, 10.9, 6.34], [10.35, 6.35, 9.45]], "O": [[1.33, 9.14, 1.42], [3.44, 8.32, 3.02], [0.47, 1.71, 2.97], [10.29, 0.01, 1.19], [3.67, 5.49, 2.98], [2.61, 1.73, 4.87], [10.06, 5.1, 8.29], [9.39, 2.5, 7.43], [2.22, 3.26, 7.2], [9.05, 11.39, 5.95], [9.51, 9.79, 9.22], [8.45, 3.56, 1.56], [8.24, 8.4, 2.23], [11.36, 7.58, 8.66], [2.62, 1.12, 8.93], [11.39, 5.52, 10.55], [4.52, 8.9, 5.56], [4.56, 4.58, 7.11], [0.17, 2.65, 9.16], [9.6, 9.07, 0.48], [1.65, 0.55, 0.68], [1.66, 8.89, 5.44], [9.63, 6.21, 1.27], [6.79, 2.27, 11.1], [9.3, 1.08, 9.99], [1.29, 4.86, 1.5], [11.04, 0.17, 7.96], [5.22, 0.16, 9.7], [6.05, 7.06, 7.21], [9.34, 7.22, 4.25], [8.94, 4.76, 5.79], [1.58, 9.45, 7.99], [8.75, 7.3, 6.97], [7.02, 6.85, 0.53], [7.54, 5.65, 3.19], [10.41, 4.71, 3.31], [8.95, 7.08, 10.16], [5.37, 5.88, 9.73], [3.14, 2.75, 2.3], [3.23, 9.82, 10.96], [11.35, 6.4, 5.96], [8.39, 10.91, 3.23], [7.65, 10.88, 11.0], [5.73, 7.54, 3.06], [10.95, 9.56, 3.4], [6.57, 1.63, 2.54], [2.29, 3.7, 10.23], [5.59, 4.03, 1.65], [2.33, 10.59, 3.61], [5.79, 8.71, 10.31], [10.75, 9.22, 6.77], [3.03, 11.05, 6.47], [5.5, 10.37, 3.13], [1.57, 4.15, 4.23], [1.04, 7.13, 3.36], [0.32, 10.22, 10.44], [7.11, 9.71, 7.36], [11.24, 2.71, 0.44], [4.2, 9.83, 8.24], [4.66, 3.49, 4.56], [6.51, 0.39, 5.39], [7.28, 0.89, 8.15], [4.62, 1.82, 7.1], [7.05, 8.43, 4.88], [2.56, 7.32, 7.18], [4.2, 6.97, 0.54], [0.36, 0.3, 5.32], [7.28, 4.39, 8.08]], "Ti": [[5.82, 5.47, 8.02], [6.78, 0.18, 3.59], [7.11, 0.84, 10.01], [3.95, 0.43, 7.98], [11.37, 9.49, 8.75], [3.17, 8.99, 6.81], [9.49, 10.62, 10.74], [9.6, 9.91, 2.33], [3.82, 3.21, 6.22], [1.36, 8.94, 3.25], [0.71, 5.37, 3.14], [0.84, 4.15, 11.31], [0.84, 7.79, 6.71]]}}, "density": {"method": "The volume that VASP's r²SCAN+rVV10 gave after the learned potential's quench.", "known_error": "It was 4% from the measured density (root mean square) in 45 oxide glasses and dense films.", "g_per_cm3": 3.62}, "thermal_conductivity": {"method": "Calculated by the harmonic theory of Allen and Feldman, in r²SCAN+rVV10 without spin, by our plane-wave PAW DFT code. That relaxed the cell's atoms again at its volume, to 0.003 eV/Å, and found its force constants by perturbation theory, at 500 eV and Γ. They were interpolated to 4×4×4 wavevectors, with the long-ranged forces of the Born charges. A mode's diffusivity sums its couplings to the others by the heat flux, and we gave that sum's delta function a Gaussian's standard deviation of 1.1 meV, which is four spacings of the lower half of the modes. The modes have Bose–Einstein statistics, and the structure is frozen at every temperature. Anharmonicity, the long free paths of sound waves, any electrons' heat and a film's interfaces are left out.", "known_error": "It usually reads low, and it failed its check on films. For about 55 bulk oxide glasses at room temperature, it gave a median 0.8 of the measured value, and 0.65 to 1.1 for eight in ten. About a quarter of those were measured as diffusivities, which we multiplied by our own heat capacities. For 19 oxide and nitride films the median was 0.8 too, but that range was 0.5 to 1.6, and it predicted the changes between one laboratory's films no better than assuming none. In–Zn and In–Ga–Zn oxides read 0.45 to 0.75, and no oxide of Hf or Zr could be checked. Other temperatures are nearly unchecked, and the cold values can be much lower still, as Si₃N₄'s was at 100 K.", "at_300_k_w_per_m_k": 0.717, "along_x_y_and_z_at_300_k_w_per_m_k": [0.687, 0.74, 0.723], "by_temperature_w_per_m_k": {"100 K": 0.403, "150 K": 0.529, "200 K": 0.612, "250 K": 0.672, "300 K": 0.717, "400 K": 0.776, "500 K": 0.812, "600 K": 0.834}}, "dielectric_response": {"method": "Perturbation theory in r²SCAN+rVV10 by our DFT code, on a shifted 2×2×2 mesh, with the ions' part from the harmonic modes at Γ. One soft mode can dominate that part in a cell.", "known_error": "These weren't themselves checked against measurements. In 356 oxide cells both constants were a median 2% above those of a method in VASP, whose static constant erred by about 25% against measured oxides. That one was 1.6 to 1.8 times too high for five of nine films with much La or Zr, and only 0.4 to 0.6 of the four highest measured constants, those of Nb₂O₅, SrTa₂O₆, LaLuO₃ and a bismuth borate.", "electronic_dielectric_constant": 3.32, "static_dielectric_constant": 9.96, "mean_born_charges_e": {"Ge": 3.6, "O": -1.98, "Ti": 4.52}}, "run_times": ["r²SCAN+rVV10 relaxation, perturbation theory with a field and Allen–Feldman sums in our DFT code (102 atoms): 845 s on 16 vCPUs (AMD EPYC)."]}